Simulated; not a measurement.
{"formula": "C8H20N2O4", "space_group": "P-1", "property": "Bader charges", "method": {"name": "r²SCAN+rVV10, with Bader's analysis of the density", "program": "our DFT code", "known_error": "In our tests on over 100 crystals, our DFT code's and VASP's mean charges of an element differed by 0.01 e in the median, and by about 0.3 e at most, in perchlorates, where our DFT code's match a calculation with all the electrons."}, "notes": ["Sites are numbered by element in the order of the structure's list, and are given only where an element's atoms differ by 0.05 e or more.", "A Bader charge is not an oxidation state: in a salt it's usually smaller, and in an alloy it also counts how the atoms share the space.", "Our own script averages the atoms' charges, and gives any maximum of the density on a bond between two like atoms of a non-metal or metalloid to those atoms.", "The remaining notes are on the crystal's structure and ground state.", "In a crystal of molecules, the gap in r²SCAN+rVV10 was typically 35 to 45% narrower than by G₀W₀ in our tests."], "values": {"mean_charges_e": {"C": 0.49, "H": 0.18, "O": -1.27, "N": -1.25}, "charges_of_unlike_sites_e": {"C1": -0.03, "C2": -0.03, "C3": 0.34, "C4": 1.77, "C5": -0.02, "C6": -0.02, "C7": 1.51, "C8": 0.4, "H1": 0.05, "H2": 0.04, "H3": 0.62, "H4": 0.51, "H5": 0.01, "H6": 0.05, "H7": 0.01, "H8": 0.03, "H9": 0.62, "H10": 0.03, "H11": 0.51, "H12": 0.52, "H13": 0.51, "H14": 0.04, "H15": 0.02, "H16": 0.04, "H17": 0.01, "H18": 0.03, "H19": 0.01, "H20": 0.01, "N1": -1.17, "N2": -1.33}, "mean_basin_volumes_Å3": {"C": 8.1, "H": 5.4, "O": 17.7, "N": 13.2}}, "structure": {"cell": {"a": 7.145, "b": 8.961, "c": 9.196, "alpha": 103.2, "beta": 106.75, "gamma": 94.55}, "sites": [["C", "2i", -0.0054, 0.205, 0.0939], ["C", "2i", 0.0439, 0.5157, 0.8073], ["C", "2i", 0.0958, 0.3652, 0.1975], ["C", "2i", 0.3076, 0.7496, 0.5936], ["C", "2i", 0.4281, 0.2285, 0.9638], ["C", "2i", 0.4276, 0.294, 0.7115], ["C", "2i", 0.4497, 0.9056, 0.6708], ["C", "2i", 0.4767, 0.1792, 0.8107], ["H", "2i", 0.0326, 0.6013, 0.2578], ["H", "2i", 0.0514, 0.7929, 0.0294], ["H", "2i", 0.0623, 0.8716, 0.4032], ["H", "2i", 0.0691, 0.3179, 0.403], ["H", "2i", 0.117, 0.5157, 0.9293], ["H", "2i", 0.0944, 0.1197, 0.1073], ["H", "2i", 0.1358, 0.8325, 0.8762], ["H", "2i", 0.1585, 0.5449, 0.7567], ["H", "2i", 0.151, 0.9715, 0.3149], ["H", "2i", 0.2221, 0.4023, 0.1626], ["H", "2i", 0.2158, 0.0107, 0.6989], ["H", "2i", 0.2564, 0.462, 0.4405], ["H", "2i", 0.2804, 0.2772, 0.3659], ["H", "2i", 0.2706, 0.2361, 0.9373], ["H", "2i", 0.2689, 0.2983, 0.6771], ["H", "2i", 0.367, 0.8322, 0.1644], ["H", "2i", 0.462, 0.145, 0.0339], ["H", "2i", 0.4706, 0.2614, 0.6055], ["H", "2i", 0.4955, 0.5893, 0.222], ["H", "2i", 0.4866, 0.6584, 0.9659], ["O", "2i", 0.0279, 0.9138, 0.3117], ["O", "2i", 0.1259, 0.7576, 0.5451], ["O", "2i", 0.3713, 0.0894, 0.3153], ["O", "2i", 0.3878, 0.6309, 0.5873], ["N", "2i", 0.1816, 0.3558, 0.3632], ["N", "2i", 0.3666, 0.0251, 0.7226]], "relaxed_in": "r²SCAN+rVV10", "starting_structure": "a measured one from the Crystallography Open Database"}, "ground_state": {"method": "r²SCAN+rVV10", "program": "our DFT code", "energy_above_hull_meV_per_atom": 68, "magnetic_order": "none"}, "notes_on_the_results": {"notes": ["The remaining notes are on the crystal's structure and ground state.", "Its volume ends 5% smaller than in the measured structure from which it began. The calculation leaves out thermal and zero-point expansion."]}, "run_times": {"this_property": ["Our DFT code, r²SCAN+rVV10 single point with Bader charges (68 atoms, 96 k-points): 32 s on 16 vCPUs (AMD EPYC)."]}}